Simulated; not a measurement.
{"formula": "HfNi2Zn", "space_group": "Fm-3m", "property": "relaxed structure and formation energy", "method": {"name": "r²SCAN", "program": "dft", "known_error": "On alloys and other crystals with few anions or none in our tests, it missed measured formation enthalpies by 0.05 eV per atom and volumes by 1.5% on average. Its competing phases and elements may have used any of our builds. Put on one zero, their energies agreed within 0.13 meV per atom in nine of ten, but about one magnetic run in fifty ended in another state."}, "notes": ["A learned potential took the relaxation's first steps, and DFT finished it. No distortion of lower symmetry was looked for, except any that an order of spins or orbitals brings, so the crystal may be unstable against one.", "The values with spin–orbit coupling rest on a further run, with no atom moved. All the others leave it out.", "The hull is built from a list of measured and predicted phases of these elements, in the same method. Most of those were relaxed by a learned potential and then loosely by DFT, which in a few left the potential's cell as it was.", "In our tests the cohesive energies of 22 transition metals missed by 0.4 eV per atom on average, and a compound carries its elements' errors in proportion.", "The states at the Fermi level are averaged over about 0.1 eV.", "The formation energy is relative to hcp Hf, ferromagnetic fcc Ni and hcp Zn.", "The relaxed crystal is itself among the listed phases, one from the Materials Project."], "values": {"formation_energy_eV_per_atom": -0.417, "energy_above_hull_meV_per_atom": 18, "cohesive_energy_eV_per_atom": 4.7, "band_gap_eV": 0.0, "states_at_fermi_level_per_eV_per_atom": 0.58, "unenhanced_sommerfeld_coefficient_mJ_per_K2_per_mol_of_atoms": 1.36, "density_g_per_cm3": 11.06, "volume_Å3_per_atom": 13.56, "magnetic_order": "none", "formation_energy_with_spin_orbit_eV_per_atom": -0.422, "band_gap_with_spin_orbit_eV": 0.0, "states_at_fermi_level_with_spin_orbit_per_eV_per_atom": 0.58, "dimensions_of_bonding": 3, "is_polar": false, "nearest_neighbours_Å": {"Hf–Ni": 2.6, "Ni–Zn": 2.6}, "neighbours": {"Hf": "8 Ni at 2.60 Å and 6 Zn at 3.00 Å", "Ni": "4 Hf at 2.60 Å, 4 Zn at 2.60 Å and 6 Ni at 3.00 Å", "Zn": "8 Ni at 2.60 Å and 6 Hf at 3.00 Å"}, "lowest_mixture_of_other_formulas": [{"formula": "HfNi3", "space_group": "P6_3/mmc", "share_of_atoms": 0.434, "formation_energy_eV_per_atom": -0.501}, {"formula": "HfNiZn", "space_group": "P-62m", "share_of_atoms": 0.424, "formation_energy_eV_per_atom": -0.44, "structure_is_from": "Alexandria"}, {"formula": "Ni16Zn53", "space_group": "Cmce", "share_of_atoms": 0.141, "formation_energy_eV_per_atom": -0.201, "structure_is_from": "the Materials Project"}], "energy_above_that_mixture_meV_per_atom": 16}, "structure": {"cell": {"a": 6.009}, "sites": [["Hf", "4a", 0, 0, 0], ["Ni", "8c", 0.25, 0.25, 0.25], ["Zn", "4b", 0.5, 0.5, 0.5]], "relaxed_in": "r²SCAN", "before_relaxation": {"source": "a calculated one from the Open Quantum Materials Database", "space_group": "Fm-3m", "cell": {"a": 6.054}, "sites": [["Hf", "4a", 0, 0, 0], ["Ni", "8c", 0.25, 0.25, 0.25], ["Zn", "4b", 0.5, 0.5, 0.5]]}}, "notes_on_the_results": {"notes": ["The crystal lies 18 meV per atom above another structure of this formula, one from OQMD in space group P6_3/mmc. That structure has a formation energy of −0.435 eV per atom and 14.0 Å³ per atom, and is listed with 8 atoms in its primitive cell. On its own mesh of k-points, that structure's gap is zero in r²SCAN.", "No lower state came from starting with parallel or opposed spins."]}, "run_times": {"relaxation_and_ground_state": ["The learned potential PET-OMat, first guess at the structure, which DFT may not use (4 atoms): 13 s on 4 vCPUs (AMD EPYC).", "r²SCAN single point, 11 runs: from 4 s (4 atoms, 9×9×9 k-mesh, light settings) to 17 s (8 atoms, 432 k-points, spin-polarised, light settings) on 4 vCPUs (AMD EPYC), summing to 94 s.", "r²SCAN relaxation, 2 runs (4 atoms, 5 steps): 9 s (9×9×9 k-mesh) and 20 s (16×16×16 k-mesh) on 4 vCPUs (AMD EPYC).", "r²SCAN single point with band energies (4 atoms, 9×9×9 k-mesh, bands at 145 k-points): 4 s on 4 vCPUs (AMD EPYC).", "r²SCAN single point with density of states (4 atoms, 14×14×14 k-mesh): 14 s on 4 vCPUs (AMD EPYC).", "r²SCAN+SOC single point with density of states (4 atoms, 14×14×14 k-mesh): 11 s on 16 vCPUs (AMD EPYC).", "Together these used 13 vCPU-minutes."]}}